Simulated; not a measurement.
{"formula": "Nb3V8Al", "space_group": "P3m1", "property": "magnetic ground state among collinear orders", "method": {"name": "r²SCAN", "program": "dft", "known_error": "On metals of V to Ni other than oxides and halides in our tests, it told rightly whether a magnet has a net moment or is an antiferromagnet in 82 of 96, made strong magnets' net moments 14% too large on average, and gave moments to 13 of 22 that have no magnetic order. Its competing phases and elements may have used any of our builds. Put on one zero, their energies agreed within 0.13 meV per atom in nine of ten, but about one magnetic run in fifty ended in another state."}, "values": {"magnetic_order": "none", "kind_of_order_is_decided_in_this_method": true, "net_moment_μB_per_formula_unit": 0.0}, "structure": {"cell": {"a": 5.012, "c": 8.189}, "sites": [["Nb", "1a", 0, 0, 0], ["Nb", "1a", 0, 0, 0.3742], ["Nb", "1b", "1/3", "2/3", 0.4995], ["V", "1c", "2/3", "1/3", 0.439], ["V", "1c", "2/3", "1/3", 0.9403], ["V", "3d", 0.4981, 0.5019, 0.1855], ["V", "3d", 0.8366, 0.1634, 0.6865], ["Al", "1b", "1/3", "2/3", 0.8738]], "relaxed_in": "r²SCAN", "starting_structure": "a calculated one from the Alexandria database"}, "ground_state": {"method": "r²SCAN", "program": "dft", "energy_above_hull_meV_per_atom": 108}, "notes_on_the_results": {"notes": ["No lower state came from starting with parallel or opposed spins."]}}